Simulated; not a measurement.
{"formula": "Mg2PdZn6", "space_group": "C2/m", "property": "relaxed structure and formation energy", "method": {"name": "r²SCAN", "program": "dft", "known_error": "On alloys and other crystals with few anions or none in our tests, it missed measured formation enthalpies by 0.05 eV per atom and volumes by 1.5% on average. Its competing phases and elements may have used any of our builds. Put on one zero, their energies agreed within 0.13 meV per atom in nine of ten, but about one magnetic run in fifty ended in another state."}, "notes": ["A learned potential took the relaxation's first steps, and DFT finished it. No distortion of lower symmetry was looked for, except any that an order of spins or orbitals brings, so the crystal may be unstable against one.", "The hull is built from a list of measured and predicted phases of these elements, in the same method. Most of those were relaxed by a learned potential and then loosely by DFT, which in a few left the potential's cell as it was.", "In our tests the cohesive energies of 22 transition metals missed by 0.4 eV per atom on average, and a compound carries its elements' errors in proportion.", "The states at the Fermi level are averaged over about 0.1 eV.", "A label such as Zn1 counts that element's sites, in the structure's order.", "The formation energy is relative to hcp Mg, fcc Pd (ferromagnetic in r²SCAN, unlike the real metal; the moments lower that metal by about 10 meV per Pd atom) and hcp Zn.", "Our list of phases has no other structure of this formula, so none was compared."], "structure": {"cell": {"a": 8.719, "b": 5.227, "c": 6.535, "beta": 102.61}, "sites": [["Mg", "4i", 0.3438, 0, 0.0821], ["Pd", "2a", 0, 0, 0], ["Zn", "4i", 0.1197, 0, 0.6737], ["Zn", "8j", 0.1319, 0.2549, 0.3326]], "relaxed_in": "r²SCAN", "before_relaxation": {"source": "a calculated one from the Alexandria database", "space_group": "C2/m", "cell": {"a": 8.625, "b": 5.443, "c": 6.542, "beta": 101.07}, "sites": [["Mg", "4i", 0.3418, 0, 0.0812], ["Pd", "2a", 0, 0, 0], ["Zn", "4i", 0.1236, 0, 0.6715], ["Zn", "8j", 0.1261, 0.259, 0.329]]}}, "values": {"formation_energy_eV_per_atom": -0.218, "energy_above_hull_meV_per_atom": 67, "cohesive_energy_eV_per_atom": 2.03, "band_gap_eV": 0.0, "states_at_fermi_level_per_eV_per_atom": 0.28, "unenhanced_sommerfeld_coefficient_mJ_per_K2_per_mol_of_atoms": 0.66, "density_g_per_cm3": 6.25, "volume_Å3_per_atom": 16.15, "magnetic_order": "none", "dimensions_of_bonding": 3, "is_polar": false, "nearest_neighbours_Å": {"Zn–Zn": 2.52, "Pd–Zn": 2.57, "Mg–Pd": 2.93}, "neighbours": {"Mg": "3 Pd (1 at 2.93 and 2 at 3.05 Å), 9 Zn at 2.94 to 3.05 Å and 3 Mg at 3.14 Å", "Pd": "6 Zn (2 at 2.57 and 4 at 2.59 Å) and 6 Mg (2 at 2.93 and 4 at 3.05 Å) [icosahedron]", "Zn1": "7 Zn at 2.52 to 2.73 Å, 1 Pd at 2.57 Å and 3 Mg (1 at 2.94 and 2 at 3.04 Å)", "Zn2": "6 Zn at 2.52 to 2.66 Å, 1 Pd at 2.59 Å and 3 Mg (1 at 2.97, 1 at 3.03 and 1 at 3.05 Å)"}, "lowest_mixture_of_other_formulas": [{"formula": "Mg2PdZn3", "space_group": "R-3m", "share_of_atoms": 0.359, "formation_energy_eV_per_atom": -0.409, "structure_is_from": "Alexandria"}, {"formula": "Pd2Zn11", "space_group": "I-43m", "share_of_atoms": 0.333, "formation_energy_eV_per_atom": -0.261, "structure_is_by_analogy": true}, {"formula": "MgZn2", "space_group": "P6_3/mmc", "share_of_atoms": 0.308, "formation_energy_eV_per_atom": -0.165, "structure_is_from": "the Materials Project"}], "energy_above_that_mixture_meV_per_atom": 67}, "notes_on_the_results": {"notes": ["No lower state came from starting with parallel spins."]}, "run_times": {"relaxation_and_ground_state": ["The learned potential PET-MAD, first guess at the structure, which DFT may not use (9 atoms): 11 s on 4 vCPUs (AMD EPYC).", "r²SCAN single point, 2 runs (9 atoms): 6 s (240 k-points, light settings) and 9 s (75 k-points, spin-polarised) on 4 vCPUs (AMD EPYC).", "r²SCAN single point, 3 runs (9 atoms): from 7 s (240 k-points, spin-polarised, light settings) to 14 s (594 k-points) on 16 vCPUs (Intel Xeon), summing to 30 s.", "r²SCAN relaxation, 2 runs (9 atoms): 24 s (288 k-points, 6 steps) and 24 s (594 k-points, 4 steps) on 16 vCPUs (Intel Xeon).", "r²SCAN single point with band energies (9 atoms, 300 k-points, bands at 447 k-points): 8 s on 16 vCPUs (AMD EPYC).", "Together these used 25 vCPU-minutes."]}}